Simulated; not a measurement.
{"formula": "CaMgGa6", "space_group": "Pmm2", "property": "orbital make-up of the electronic states", "method": {"name": "r²SCAN, with Löwdin's projections of the states", "program": "our DFT code", "known_error": "In our tests on 61 crystals, our DFT code and VASP agreed within 0.05 eV on a centre and 1 point on a share nine times in ten, but another choice of orbitals often changes a share by 10 to 60% of itself, and typically moves a centre by 0.1 eV, or by 0.3 for an early metal's d and 0.7 for a metal's p."}, "notes": ["Our DFT code projects the states on free atoms' orbitals, made orthogonal by Löwdin's method, and our own script averages over energy, so counts and shares are approximate.", "A shell's centre is the mean energy of the middle 80% of its filled states, over all its element's atoms, and its marks are the means around their 10% and 90% points. Its count includes its share of the bonds, so a formally empty shell has one too.", "Energies are from the Fermi level, and states are counted down to −17 eV. A shell may have gaps between its marks, so its centre is a mean and needn't be a level. Weight in a distant band can pull a mark far out, and the centre too.", "Densities of states are of both spins, and are converged to about 5%, except beside narrow peaks and in dips. Those at the Fermi level are averaged over about 0.1 eV, so beside a steep edge they take in its tail.", "The rest of the states lies in shells that aren't named, such as most elements' outer s, or in no orbital, as between the atoms. Most metals' empty p shells aren't projected on, so their neighbours' counts and shares take in part of that weight.", "The empty d shell of Ca is projected on for the shares, and not for the counts.", "The d shell of Ca is wide enough to take in part of the neighbours' states, so its weight at the Fermi level can be too high."], "caution": "The crystal's structure or ground state is in some doubt; see the notes after the results.", "structure": {"cell": {"a": 4.068, "b": 5.826, "c": 6.663}, "sites": [["Ca", "1a", 0, 0, 0], ["Mg", "1d", 0.5, 0.5, 0.1223], ["Ga", "1b", 0, 0.5, 0.8042], ["Ga", "1c", 0.5, 0, 0.3371], ["Ga", "2g", 0, 0.2792, 0.4236], ["Ga", "2h", 0.5, 0.2259, 0.7059]], "relaxed_in": "r²SCAN", "starting_structure": "a calculated one from the Alexandria database"}, "values": {"filled_shells": {"Ga 4s": {"electrons_per_atom": 1.2, "centre_eV": -6.16, "lower_mark_eV": -10.2, "upper_mark_eV": -1.6}, "Ga 4p": {"electrons_per_atom": 2.3, "centre_eV": -3.66, "lower_mark_eV": -8.6, "upper_mark_eV": -0.7}}, "states_at_the_fermi_level_per_eV_per_atom": 0.31, "mean_states_per_eV_per_atom_in_ranges_from_the_fermi_level": {"−1.5 to 0 eV": 0.35, "−0.3 to 0 eV": 0.32, "0 to 0.3 eV": 0.32, "0 to 1.5 eV": 0.37}, "shares_at_the_fermi_level_percent": {"Ga 4p": 58, "Ga 4s": 17, "Ca 3d": 13, "the rest": 12}, "states_at_the_fermi_level_per_eV_per_atom_of_its_element": {"Ca 3d": 0.33, "Ga 4s": 0.073, "Ga 4p": 0.24}}, "ground_state": {"method": "r²SCAN", "program": "our DFT code", "energy_above_hull_meV_per_atom": 116, "magnetic_order": "none"}, "notes_on_the_results": {"notes": ["Within 1.5 eV of the Fermi level the density of states, per eV and atom and averaged over about 0.1 eV, is highest (0.46) at the upper end of that range. Within 1.5 eV of the Fermi level it is lowest (0.31) at −0.30 eV.", "The remaining notes are on the crystal's structure and ground state.", "The crystal's relaxation moved far from the starting structure."]}, "run_times": {"this_property": ["Our DFT code, r²SCAN single point with density of states, 2 runs (8 atoms, 324 k-points, 1,760-point k-mesh for the density of states): 37 to 44 s each on 16 vCPUs (Intel Xeon).", "Of these, the runs added for the analysis of the shells (methods run: r²SCAN) used 12 vCPU-minutes.", "Of these, the runs added for the analysis of the Fermi level (methods run: r²SCAN) used 9.9 vCPU-minutes.", "A calculation may also rest on runs that weren't added for it."]}}